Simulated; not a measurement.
{"material": "amorphous Zn₇₀Mg₂₅In₅ oxide", "family": "amorphous oxide semiconductors", "design": {"base": "Zn", "second": "In", "second_percent": 5, "third": "Mg", "third_percent": 25, "fourth": null, "fourth_percent": 0}, "nominal_atomic_percent": {"In": 2.47, "Mg": 12.35, "O": 50.62, "Zn": 34.57}, "method": "One cell of this glass, which learned potentials quenched from the melt and DFT then relaxed. One cell's values scatter about the glass's. Springs kept the hot anions from pairing. So fast a quench leaves more disorder than a real glass has, and the composition may really crystallise or unmix. VASP then calculated the cells in r²SCAN+rVV10 at one k-point, without spin. A cell counts as relaxed if no force is over 0.15 eV/Å. A learned potential proposes how the ions follow a strain or a field, and directions in which it slides are pinned. That can leave one cell's modulus a fifth too high. The moduli are Voigt's averages, an upper bound. Neighbours are counted within 1.32 times the cation's usual distance to its three nearest anions, and their means are over the cations. The mean bond length averages each kind of bond's median. The formation energy is from the elements' crystals and molecules, whose runs had their own cutoff and k-meshes, with no correction. The electrons' responses are plain r²SCAN's. ε∞ is from our DFT code, by perturbation theory on a 3×3×3 mesh, with the cells as VASP had relaxed them. The ions' part of κ is VASP's, with Born charges from a finite field at one k-point. The spectrum is VASP's, of independent electrons on a 3×3×3 mesh, with the empty bands raised by HSE06's shift. Tauc's line is fitted where α is 30,000 to 200,000 per cm, and no gap is given where it ends well below the cells' lowest transitions. The index is at 633 nm, from our DFT code's ε∞, with that spectrum's dispersion.", "check_against_measurements": {"summary": "Against measurements on dense films and bulk glasses of oxides and oxynitrides, this method's mean error, and its root-mean-square error in a change, were: density 1% low and 5% (45 cases); Young's modulus 18% low and 21% (29 cases); index 1% high and 3% (34 cases); dielectric constant κ 3% low and 37% (76 cases); Tauc gap 13% low and 23% (31 cases, and 1 with no value). Over amorphous materials of all sorts, they were 1% high and 2% for 50 bond lengths, and 1% high and 13% for 53 coordination numbers. No formation energy or thermal conductivity was compared. Those cases had ε∞ from VASP's finite field at one k-point, so the index and κ with our DFT code's ε∞ haven't been compared with measurements.", "properties": {"density": {"bar": "met", "least_change_taken_as_resolved": "12%"}, "Young's modulus": {"bar": "missed, with an error in a change of 21% (23% among films), against a bar of 11% and 64% for predicting no change", "least_change_taken_as_resolved": "26%"}, "refractive index": {"bar": "missed, with an error in a change of 4.1% among films, against a bar of 3.5% and 19% for predicting no change", "least_change_taken_as_resolved": "7%"}, "dielectric constant κ": {"bar": "missed, with an error in a change of 37% (45% among films), against a bar of 15% and 90% for predicting no change", "least_change_taken_as_resolved": "57%"}, "mean bond length": {"bar": "missed, with an error in a change of 2.7% among films, against a bar of 2% and 22% for predicting no change", "least_change_taken_as_resolved": "4%"}, "mean coordination number": {"bar": "missed, with an error in a change of 13% (15% among films), against a bar of 10% and 69% for predicting no change", "least_change_taken_as_resolved": "17%"}}}, "atoms_in_the_cell": {"In": 2, "Mg": 13, "O": 51, "Zn": 35}, "density_g_per_cm3": 4.863, "youngs_modulus_gpa": 89.306, "mean_coordination": 4.16, "mean_bond_length_angstrom": 1.985, "formation_energy_ev_per_atom": -1.867, "static_dielectric_constant": 11.868, "refractive_index": 2.002, "bulk_modulus_gpa": 92.006, "shear_modulus_gpa": 33.367, "electronic_dielectric_constant": 3.807, "hse06_gap_between_levels_at_gamma_ev": 2.803, "failures": [], "structure_from_the_learned_potential": {"cubic_cell_side_angstrom": 10.801, "positions_angstrom": {"In": [[1.919, 6.053, 2.525], [0.795, 8.737, 4.043]], "Mg": [[6.053, 1.479, 9.242], [9.311, 7.325, 8.72], [7.314, 8.422, 2.74], [0.23, 10.215, 9.544], [4.361, 8.331, 3.015], [5.523, 10.291, 0.851], [1.5, 0.899, 4.657], [0.332, 5.61, 6.161], [5.463, 2.959, 4.418], [6.001, 6.375, 4.829], [10.064, 4.916, 9.924], [5.494, 4.256, 6.755], [10.184, 2.977, 6.028]], "O": [[5.921, 9.737, 3.911], [7.423, 7.986, 8.714], [8.175, 10.537, 6.572], [6.598, 5.122, 8.122], [8.842, 3.411, 10.115], [2.089, 1.966, 0.801], [7.056, 9.001, 0.864], [7.175, 1.916, 4.537], [8.581, 9.813, 3.578], [5.237, 2.924, 10.415], [5.793, 7.03, 3.07], [1.066, 3.765, 6.742], [10.131, 9.01, 8.255], [4.7, 2.109, 2.864], [8.728, 2.726, 7.253], [7.462, 7.42, 5.641], [1.879, 5.548, 4.549], [1.858, 6.706, 7.236], [3.78, 5.768, 9.293], [10.093, 10.798, 0.3], [3.281, 7.381, 1.58], [1.941, 9.598, 10.137], [10.569, 7.382, 5.365], [2.96, 8.295, 4.46], [3.943, 9.983, 1.986], [9.726, 4.465, 4.725], [4.078, 3.377, 5.755], [4.795, 6.372, 6.434], [0.654, 7.733, 2.228], [0.238, 4.897, 1.616], [1.016, 4.054, 9.527], [3.907, 9.061, 7.612], [3.412, 0.583, 5.24], [9.846, 5.632, 7.926], [5.823, 2.185, 7.424], [9.886, 2.083, 2.344], [6.059, 5.975, 0.287], [10.443, 1.277, 5.239], [4.786, 0.221, 10.047], [10.788, 1.005, 8.346], [9.234, 6.631, 10.549], [6.486, 4.536, 5.023], [0.892, 10.625, 3.095], [1.627, 2.716, 3.759], [6.916, 0.9, 1.428], [7.309, 3.821, 2.21], [7.75, 0.511, 9.414], [1.08, 9.829, 5.933], [3.122, 4.601, 1.5], [2.941, 1.482, 8.414], [8.455, 6.739, 2.756]], "Zn": [[4.095, 6.078, 0.475], [7.967, 9.77, 8.323], [0.571, 0.847, 1.407], [5.625, 4.657, 9.71], [0.619, 8.25, 7.026], [8.679, 2.881, 1.112], [7.386, 1.545, 6.45], [9.939, 6.747, 1.527], [2.996, 2.79, 2.405], [7.296, 7.401, 10.606], [7.484, 9.345, 5.248], [1.564, 3.846, 0.519], [2.421, 9.065, 1.05], [1.273, 2.452, 8.258], [3.835, 7.265, 8.097], [3.539, 1.753, 10.323], [8.256, 10.562, 0.462], [8.004, 3.705, 4.108], [9.778, 0.517, 3.58], [3.35, 10.229, 9.02], [4.352, 0.241, 3.561], [3.068, 6.687, 5.557], [10.774, 3.641, 3.167], [8.986, 6.593, 4.603], [7.134, 0.452, 3.305], [6.573, 6.962, 7.361], [6.827, 5.691, 2.082], [10.214, 0.012, 6.713], [4.02, 1.683, 6.803], [3.142, 9.598, 5.967], [2.335, 3.762, 5.228], [2.037, 5.236, 8.489], [9.175, 1.821, 9.05], [5.929, 2.616, 1.406], [8.338, 4.433, 7.91]]}}, "structure_relaxed_by_dft": {"cubic_cell_side_angstrom": 10.761, "positions_angstrom": {"In": [[1.915, 6.046, 2.506], [0.771, 8.728, 4.018]], "Mg": [[6.045, 1.485, 9.212], [9.239, 7.292, 8.66], [7.292, 8.39, 2.733], [0.244, 10.143, 9.518], [4.341, 8.292, 2.975], [5.498, 10.259, 0.843], [1.5, 0.894, 4.678], [0.329, 5.621, 6.111], [5.466, 2.952, 4.397], [5.976, 6.346, 4.81], [10.02, 4.908, 9.899], [5.468, 4.265, 6.736], [10.184, 3.003, 6.045]], "O": [[5.894, 9.682, 3.88], [7.366, 7.973, 8.679], [8.142, 10.498, 6.552], [6.569, 5.141, 8.086], [8.775, 3.419, 10.079], [2.079, 1.94, 0.798], [7.021, 8.973, 0.87], [7.164, 1.905, 4.522], [8.561, 9.782, 3.565], [5.208, 2.909, 10.377], [5.772, 6.999, 3.053], [1.113, 3.797, 6.758], [10.067, 8.98, 8.223], [4.695, 2.084, 2.866], [8.723, 2.728, 7.237], [7.424, 7.395, 5.621], [1.851, 5.538, 4.525], [1.835, 6.7, 7.201], [3.729, 5.675, 9.231], [10.084, 10.681, 0.335], [3.284, 7.33, 1.549], [1.952, 9.475, 10.046], [10.519, 7.382, 5.322], [2.936, 8.272, 4.411], [3.908, 9.941, 1.958], [9.718, 4.469, 4.733], [4.08, 3.37, 5.721], [4.76, 6.328, 6.397], [0.689, 7.762, 2.173], [0.241, 4.906, 1.613], [0.98, 4.015, 9.501], [3.95, 8.992, 7.57], [3.412, 0.579, 5.231], [9.82, 5.617, 7.872], [5.821, 2.211, 7.407], [9.845, 2.088, 2.337], [6.031, 5.942, 0.274], [10.416, 1.306, 5.254], [4.783, 0.218, 9.995], [10.754, 0.977, 8.351], [9.192, 6.621, 10.494], [6.487, 4.519, 5.016], [0.895, 10.611, 3.112], [1.609, 2.695, 3.759], [6.9, 0.912, 1.415], [7.274, 3.803, 2.225], [7.732, 0.525, 9.402], [1.091, 9.808, 5.923], [3.113, 4.556, 1.526], [2.939, 1.461, 8.378], [8.435, 6.725, 2.739]], "Zn": [[4.072, 6.004, 0.451], [7.953, 9.747, 8.313], [0.566, 0.842, 1.419], [5.62, 4.622, 9.657], [0.6, 8.23, 6.997], [8.61, 2.848, 1.107], [7.381, 1.548, 6.431], [9.915, 6.772, 1.501], [2.981, 2.742, 2.416], [7.25, 7.378, 10.563], [7.448, 9.317, 5.231], [1.567, 3.832, 0.515], [2.358, 8.996, 1.049], [1.265, 2.414, 8.267], [3.753, 7.211, 8.091], [3.523, 1.735, 10.288], [8.241, 10.521, 0.476], [8.007, 3.688, 4.11], [9.736, 0.545, 3.6], [3.358, 10.178, 8.962], [4.32, 0.223, 3.543], [3.051, 6.68, 5.527], [10.738, 3.647, 3.152], [8.937, 6.56, 4.594], [7.099, 0.448, 3.287], [6.477, 6.988, 7.333], [6.809, 5.667, 2.064], [10.17, 0.011, 6.703], [4.025, 1.687, 6.779], [3.15, 9.547, 5.945], [2.344, 3.761, 5.193], [2.011, 5.117, 8.353], [9.151, 1.831, 9.024], [5.889, 2.623, 1.403], [8.291, 4.427, 7.888]]}}, "run_times": ["r²SCAN response to a field in our DFT code, 4 runs (97 to 104 atoms): 25 to 29 s each on one H100."]}